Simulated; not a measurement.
{"formula": "Zn2TiO4", "space_group": "P4_322", "property": "point defect", "of": {"defect": "O vacancy", "site": ["O", "8d", 0.0244, 0.2646, 0.2503]}, "method": {"name": "r²SCAN supercell at one k-point, searched from several starting structures in PBEsol, corrected for its size, and set against HSE06's band edges", "program": "VASP 6.6.1, with our DFT code for the band edges and the permittivity, and pydefect 0.10.1 for the correction", "known_error": "Seven anion vacancies' levels were 0.6 eV from measured ones on average; formation energies were 0.5 eV off for Schottky and Frenkel pairs, nearly all in halides, and a like calculation of neutral oxygen vacancies was 0.8 eV off."}, "notes": ["In such a compound of Ti, HSE06's gap may be too wide as well as too narrow, and the levels' depths err with it. The edges' error also passes into the formation energies of charged states, and of those with a shallow or localised carrier.", "The remaining notes are on the crystal's structure and ground state.", "The gap in r²SCAN is typically 20 to 30% too narrow, by our tests."], "caution": "Some of these results are doubtful; see the notes after them.", "structure": {"cell": {"a": 5.999, "c": 8.38}, "sites": [["Zn", "4a", 0, 0.2432, 0], ["Zn", "4c", 0.2534, 0.2534, 0.625], ["Ti", "4b", 0.5, 0.2376, 0], ["O", "8d", 0.0244, 0.2646, 0.2503], ["O", "8d", 0.265, 0.4844, 0.0168]], "relaxed_in": "r²SCAN", "starting_structure": "a measured one from the Crystallography Open Database"}, "values": {"host_band_gap_eV": 4.16, "stable_charges": [2, 0], "further_charges_may_be_stable": true, "transition_levels": [{"charges": "+2/0", "above_valence_band_eV": 2.8, "below_conduction_band_eV": 1.36}], "formation_energy_with_fermi_level_at_valence_band_top_eV": {"+2": -4.19, "+1": -1.05, "0": 1.42}, "formation_energy_with_fermi_level_in_mid_gap_eV": -0.03, "growth_for_these_energies": {"favours_the_defect": "most", "chemical_potentials_from_elements_at_0_K_eV": {"O": -3.27}, "in_equilibrium_with": ["the phases into which the crystal would decompose, in its place", "elemental Zn", "solid ZnO from the Materials Project"]}, "opposite_growth": {"chemical_potentials_from_elements_at_0_K_eV": {"O": -1.1}, "in_equilibrium_with": ["the phases into which the crystal would decompose, in its place", "O₂ gas at 1000 K and 1 bar"], "adds_to_formation_energy_eV": 2.17}, "capture_of_a_carrier": {"charge_before": 0, "captures": "hole", "zero_phonon_line_eV": 2.47, "relaxation_energy_eV": 1.35, "mean_phonon_energy_meV": 37, "huang_rhys_factor": 36.7, "classical_barrier_to_nonradiative_capture_eV": 0.23, "emission_peak_if_radiative_eV": 1.12, "emission_width_at_300_K_eV": 0.67}}, "ground_state": {"method": "r²SCAN", "program": "our DFT code", "energy_above_hull_meV_per_atom": 13, "magnetic_order": "none"}, "notes_on_the_results": {"notes": ["Charges from +2 to 0 were calculated, in a supercell of 112 atoms whose images lie 11.9 Å apart. There, at one mean-value k-point, away from Γ, VASP relaxed seven defect structures with PBEsol, and then, with r²SCAN, the best at each charge that the defect held. A relaxation stops, often at its first step in the second functional, once it is predicted to gain under 4 meV more in the first or 8 meV in the second, and that gain is counted. One that runs out of steps may have up to 50 meV left. The size correction (after Kumagai and Oba) uses a static permittivity of 20 to 27 by axis. Of two sites it is on the one that is lowest at a charge of +2, by 0.23 eV in PBEsol. Its other charges were started only there, and on another site its levels may differ.", "Aligned by the mean electrostatic potential, HSE06's valence-band top lies 0.85 eV below r²SCAN's, and its conduction-band bottom 0.54 eV above r²SCAN's, whose gap is 2.76 eV with the supercell's settings. Unless it is said below, a deep level stays put while those edges move, so its depth changes by that edge's shift.", "The level (+2/0) takes more than one electron at once (negative U), and there the charge +1 lies 0.33 eV higher.", "At a charge of +2, its nearest Ti (at first 1.91 Å away) moves about 0.35 Å outwards, and its 3 nearest Zn (at first 1.97 to 2.11 Å away) move by 0.2 to 0.6 Å outwards. At a charge of 0, its nearest Ti (at first 1.91 Å away) moves about 0.3 Å outwards, and its 3 nearest Zn (at first 1.97 to 2.11 Å away) move by 0.2 to 0.6 Å inwards.", "These energies put the crystal 13 meV per atom above its competing phases of other formulas, which is within the functional's error, so it is taken as level with them, which narrows the chemical potentials' range or fixes them.", "At a charge of 0 the defect can capture a hole from the valence-band top, which frees 2.47 eV. The atoms then move, by 6.9 amu^½ Å in mass-weighted distance, and give 1.35 eV to phonons, so the emission peaks at 1.12 eV. Of that relaxation, 0.30 eV is the correction for the cell's size, mostly for the ions' polarisation beyond it. The motion and its forces are only those within the cell. By the forces that set off that motion, the phonons' mean energy is 37 meV, and so the Huang–Rhys factor is 37. That makes the band 0.52 eV wide at half its height in the cold, and 0.67 eV at 300 K. The two states' parabolas cross 0.23 eV up, which is the classical barrier to capture without light. Any error in HSE06's gap passes into these energies. This capture is at the level (+1/0), 2.47 eV above the valence-band top and 1.69 eV below the conduction-band bottom. That isn't among the levels above, since the state at a charge of +1 misses being stable by 0.33 eV where it comes nearest. In that state, with one unpaired electron and 43% of the atoms' spin on three Zn and one Ti, its nearest Ti (at first 1.91 Å away) moves about 0.25 Å outwards, and its 3 nearest Zn (at first 1.97 to 2.11 Å away) move by under 0.05 Å on average. Stiff modes rule the phonons' mean energy, so the Huang–Rhys factor is a lower bound. The hole is taken from its band's edge, though by this method it first traps itself in this crystal, by 0.47 eV, which would lower the zero-phonon line by as much. In our tests in GaN, this method's emission peaks were 0.15 to 0.9 eV too low.", "No run was made at a negative charge, since the search stops where PBEsol shows no level of the defect's own for more electrons, so such a state isn't ruled out.", "O₂ is taken as no richer than at 1000 K and 1 bar, and all else is at 0 K. With the Fermi level less than 2.09 eV above the valence-band top its energy is below zero, so it would form until it had pushed the Fermi level back."]}, "run_times": {"this_property": ["Our DFT code, r²SCAN single point (28 atoms, 36 k-points): 11 s on 4 vCPUs (AMD EPYC 9R45).", "Our DFT code, HSE06 single point with band energies (28 atoms, 32 k-points, bands at 3 k-points): 2.1 min on 16 vCPUs (AMD EPYC).", "Our DFT code, r²SCAN single point with band energies (28 atoms, 64 k-points, bands at 4 k-points): 30 s on 4 vCPUs (AMD EPYC).", "Our DFT code, r²SCAN DFPT Γ-point phonons, permittivity and Born charges with their ground state (28 atoms, 64 k-points, further k-points of its own for the field's response): 11 min on 4 vCPUs (Intel Xeon Platinum 8259CL).", "pydefect, finite-size charge corrections, 9 runs: 2 to 3 s each on 4 vCPUs, summing to 21 s.", "Its runs, timed or not, include those on the perfect crystal, and any on an element, but not those behind its hull of competing phases."]}}